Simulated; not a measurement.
{"formula": "C16H22N8O", "space_group": "C2", "property": "relaxed structure and formation energy", "method": {"name": "r²SCAN+rVV10", "program": "dft", "known_error": "On molecular and organic crystals with hydrogen in our tests, none with a Hubbard U, it put 14 formation energies 0.1 eV per atom below their measured enthalpies, and made volumes 5% too small, on average. Its competing phases and elements may have used any of our builds. Put on one zero, their energies agreed within 0.13 meV per atom in nine of ten, but about one magnetic run in fifty ended in another state."}, "notes": ["The hull is built from a list of measured and predicted phases of these elements, in the same method. Most of those were relaxed by a learned potential and then loosely by DFT, which in a few left the potential's cell as it was.", "The formation energy leaves out zero-point energy, which matters with so much hydrogen, and in our tests those of compounds rich in N–H bonds lay 0.06 to 0.19 eV per atom below their measured enthalpies.", "The cohesive energy is relative to free atoms, and not to free molecules.", "An organic compound can lie far above the hull and still keep, since its bonds change only over high barriers.", "The groups are judged by their atoms' distances, and leave out bonds to metals.", "A label such as C1 counts that element's sites, in the structure's order.", "The formation energy is relative to graphite, H₂ molecules, O₂ molecules and N₂ molecules.", "Our list of phases has no other structure of this formula, so none was compared.", "In a crystal of molecules, the gap in r²SCAN+rVV10 was typically 35 to 45% narrower than by G₀W₀ in our tests."], "values": {"formation_energy_eV_per_atom": -0.128, "energy_above_hull_meV_per_atom": 156, "cohesive_energy_eV_per_atom": 4.72, "band_gap_eV": 3.36, "gap_is_direct": false, "least_direct_gap_eV": 3.45, "density_g_per_cm3": 1.33, "volume_Å3_per_atom": 9.09, "magnetic_order": "none", "covalent_groups_of_non_metals_per_formula_unit": {"C8H10N4": 2, "H2O": 1}, "dimensions_of_bonding": 0, "is_polar": true, "nearest_neighbours_Å": {"H–O": 1.0, "H–N": 1.02, "C–H": 1.08, "C–N": 1.33, "N–N": 1.36}, "neighbours": {"C1 and C2": "3 H at 1.09 to 1.10 Å and 1 C at 1.49 to 1.50 Å", "C3 and C7": "2 N at 1.33 to 1.39 Å and 1 C at 1.39 to 1.40 Å", "C4 and C5": "1 N at 1.34 Å and 2 C at 1.39 to 1.50 Å", "C6 and C8": "1 H at 1.08 Å and 2 C at 1.39 to 1.40 Å (C–C–C 105 to 120°)", "H1": "1 N at 1.02 Å, facing 1 N at 1.98 Å (N–H···N 152°)", "H2": "1 N at 1.02 Å, facing 1 O at 1.82 Å (N–H···O 172°)", "H3": "1 O at 1.00 Å, facing 1 N at 1.71 Å (O–H···N 170°)", "H4, H5, H6, H7, H8, H9, H10 and H11": "1 C at 1.08 to 1.10 Å", "O": "2 H at 1.00 Å (105° apart)", "N1": "2 H at 1.02 Å (117° apart) and 1 C at 1.33 Å", "N2": "1 C at 1.34 Å and 1 N at 1.36 Å (C–N–N 104°)", "N3": "2 C at 1.34 Å (117° apart)", "N4": "1 N at 1.36 Å and 2 C at 1.36 and 1.39 Å"}, "lowest_mixture_of_other_formulas": [{"formula": "NH3", "space_group": "P2_13", "share_of_atoms": 0.511, "formation_energy_eV_per_atom": -0.365, "structure_is_from": "the Materials Project"}, {"formula": "C", "share_of_atoms": 0.319}, {"formula": "NH4CH2O2N", "space_group": "Ibam", "share_of_atoms": 0.117, "formation_energy_eV_per_atom": -0.731, "structure_is_from": "the Materials Project"}, {"formula": "C3H6N6", "space_group": "P2_1/c", "share_of_atoms": 0.053, "formation_energy_eV_per_atom": -0.23}], "energy_above_that_mixture_meV_per_atom": 156}, "measured": ["Measured at 120 K: a = 16.085 Å, b = 7.946 Å, c = 8.000 Å and β = 117.31° (Portilla et al., Acta Crystallographica C, 2006; COD 2015278). The relaxed volume is 6.0% smaller. In the measured cell, the relaxed fractional coordinates put every atom but H within 0.11 Å of its measured place, and every H within 0.30 Å. A measured place of H is often rough, above all where it was found with X-rays, which hardly see H and put it too near the atom that it is bonded to.", "Measured: volume 9.67 Å³/atom (120 K, diffraction)."], "structure": {"cell": {"a": 16.031, "b": 7.576, "c": 7.992, "beta": 118.37}, "sites": [["C", "4c", 0.0947, 0, 0.7516], ["C", "4c", 0.1253, 0.7228, 0.2393], ["C", "4c", 0.1561, 0.5115, 0.8335], ["C", "4c", 0.1705, 0.6738, 0.4439], ["C", "4c", 0.176, 0.0305, 0.946], ["C", "4c", 0.2322, 0.4858, 0.0151], ["C", "4c", 0.2279, 0.1211, 0.2525], ["C", "4c", 0.2336, 0.1858, 0.4208], ["H", "4c", 0.0131, 0.5235, 0.65], ["H", "4c", 0.0441, 0.4212, 0.8664], ["H", "4c", 0.0551, 0.2114, 0.0348], ["H", "4c", 0.0426, 0.1059, 0.7131], ["H", "4c", 0.0589, 0.8759, 0.7483], ["H", "4c", 0.0795, 0.6167, 0.1509], ["H", "4c", 0.082, 0.8416, 0.2107], ["H", "4c", 0.1186, 0.99, 0.6449], ["H", "4c", 0.1789, 0.7489, 0.1955], ["H", "4c", 0.1757, 0.2346, 0.4407], ["H", "4c", 0.2184, 0.4355, 0.1261], ["O", "2a", 0, 0.292, 0], ["N", "4c", 0.0653, 0.4793, 0.7775], ["N", "4c", 0.1171, 0.6082, 0.5176], ["N", "4c", 0.1556, 0.0989, 0.0766], ["N", "4c", 0.1798, 0.5771, 0.7025]], "relaxed_in": "r²SCAN+rVV10", "before_relaxation": {"source": "a measured one from the Crystallography Open Database", "space_group": "C2", "cell": {"a": 16.085, "b": 7.946, "c": 8, "beta": 117.31}, "sites": [["C", "4c", 0.1014, 0, 0.7592], ["C", "4c", 0.1241, 0.7269, 0.2447], ["C", "4c", 0.1546, 0.5028, 0.8309], ["C", "4c", 0.169, 0.673, 0.4472], ["C", "4c", 0.1806, 0.0263, 0.9533], ["C", "4c", 0.2292, 0.4779, 0.0085], ["C", "4c", 0.2313, 0.1188, 0.2552], ["C", "4c", 0.2366, 0.1863, 0.4203], ["H", "4c", 0.023, 0.4899, 0.6579], ["H", "4c", 0.0469, 0.4237, 0.8536], ["H", "4c", 0.0531, 0.2096, 0.0331], ["H", "4c", 0.0562, 0.0921, 0.7288], ["H", "4c", 0.0704, 0.8928, 0.755], ["H", "4c", 0.0768, 0.6442, 0.1682], ["H", "4c", 0.0945, 0.8371, 0.2325], ["H", "4c", 0.1259, 0.9979, 0.6675], ["H", "4c", 0.172, 0.7348, 0.2014], ["H", "4c", 0.187, 0.2316, 0.4392], ["H", "4c", 0.2185, 0.4275, 0.1046], ["O", "2a", 0, 0.2809, 0], ["N", "4c", 0.0646, 0.4682, 0.7744], ["N", "4c", 0.1157, 0.6042, 0.518], ["N", "4c", 0.1596, 0.0968, 0.0803], ["N", "4c", 0.1781, 0.5721, 0.7013]]}}, "notes_on_the_results": {"notes": ["DFT reaches this structure both by itself and after a learned potential has taken the relaxation's first steps. No distortion of lower symmetry was looked for, except any that an order of spins or orbitals brings, so the crystal may be unstable against one.", "Its volume ends 6% smaller than in the measured structure from which it began. The calculation leaves out thermal and zero-point expansion.", "The strongest bonds, judged by their lengths, form separate C₈H₁₀N₄ and H₂O groups, and the shortest contact between those is H–N at 1.71 Å. Between atoms other than H it is O–N at 2.70 Å.", "No moments survive from a start with parallel spins.", "The band gap is indirect, from the zone-boundary point k = (1, 0, 0) to Γ. The least direct gap lies at a point near k = (0.19, 0, −0.06). Here k is in the reciprocal axes of the conventional cell."]}, "run_times": {"relaxation_and_ground_state": ["The learned potential PET-MAD, first guess at the structure, which DFT may not use (47 atoms): 55 s on 4 vCPUs (AMD EPYC).", "r²SCAN+rVV10 single point, 2 runs (47 atoms, spin-polarised): 14 s (3×3×3 k-mesh) and 16 s (24 k-points) on 16 vCPUs (AMD EPYC).", "r²SCAN+rVV10 relaxation, 5 runs (47 atoms): from 11 s (3×3×3 k-mesh, 2 steps) to 49 s (24 k-points, 16 steps) on 16 vCPUs (AMD EPYC), summing to 2.0 min.", "r²SCAN+rVV10 single point with band energies, 3 runs (47 atoms, 3×3×3 k-mesh): from 9 s (bands at 11 k-points) to 20 s (bands at 42 k-points) on 16 vCPUs (AMD EPYC), summing to 39 s.", "Together these used 54 vCPU-minutes."]}}